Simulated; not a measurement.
{"formula": "ScNi3Ge2", "space_group": "P6/mmm", "property": "Bader charges", "method": {"name": "r²SCAN, with Bader's analysis of the density", "program": "our DFT code", "known_error": "In our tests on over 100 crystals, our DFT code's and VASP's mean charges of an element differed by 0.01 e in the median, and by about 0.3 e at most, in perchlorates, where our DFT code's match a calculation with all the electrons."}, "notes": ["A Bader charge is not an oxidation state: in a salt it's usually smaller, and in an alloy it also counts how the atoms share the space.", "Our own script averages the atoms' charges, and gives any maximum of the density on a bond between two like atoms of a non-metal or metalloid to those atoms.", "Electrons between the atoms, as in an electride, count as an atom's unless the density has a maximum there."], "caution": "The crystal's structure or ground state is in some doubt; see the notes after the results.", "values": {"mean_charges_e": {"Sc": 1.64, "Ni": -0.39, "Ge": -0.24}, "mean_basin_volumes_Å3": {"Sc": 11.6, "Ni": 13.8, "Ge": 15.1}}, "structure": {"cell": {"a": 5.083, "c": 3.718}, "sites": [["Sc", "1a", 0, 0, 0], ["Ni", "3g", 0.5, 0, 0.5], ["Ge", "2c", "1/3", "2/3", 0]], "relaxed_in": "r²SCAN", "starting_structure": "a guess, made by putting other elements into a known structure and scaling its cell"}, "ground_state": {"method": "r²SCAN", "program": "our DFT code", "energy_above_hull_meV_per_atom": 99, "magnetic_order": "ferromagnetic"}, "notes_on_the_results": {"notes": ["The remaining notes are on the crystal's structure and ground state.", "Another structure of this formula, one from Alexandria in space group C2/m, lies 91 meV per atom below the crystal.", "DFT often gives a metal weak moments that the real one lacks, so this one's may not be real."]}, "run_times": {"this_property": ["Our DFT code, r²SCAN single point with Bader charges (6 atoms, 1,300 k-points, spin-polarised): 2.1 min on 4 vCPUs (Intel Xeon)."]}}